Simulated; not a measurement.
{"property": "binding of a point defect to a dislocation", "host": "InP", "host_structure": "zinc-blende", "dislocation": "90° Shockley partial", "burgers_vector": "1/6⟨112⟩, 2.41 Å long", "line": "⟨110⟩", "glide_plane": "{111}", "core": "In core", "form": "glide set, with the double-period reconstruction", "defect": "Si in place of In", "series": ["Substitutes for In, and its vacancy, at the 90° Shockley partial (In core; double period) in InP, by defect", "Si in place of In at the dislocations of InP, by dislocation"], "definition": "The defect's energy in the perfect crystal less that at its best place found at the core, each over the same cell without it, so that a positive value means attraction. The defect is defined by the atoms added and removed, and may take any shape. The main value has the Fermi level 64% of the way up each method's own gap, which is about as near to the middle as the clean cores stay neutral in HSE06, and on each side the charge that HSE06 makes stable there, among those found. The cores' own bands keep their filling.", "cell": "A periodic cell of 576 atoms, 16.7 Å long along the line, has two straight dislocations of opposite sign, joined by a ribbon of intrinsic stacking fault. Each lies 20 Å from the nearest other, and the cell was strained to cancel its mean stress, except along the line. The two cores are chemically unlike, and can carry opposite charges, which shifts each one's electrostatic potential. One dislocation takes the defect.", "method": "Plane-wave PAW DFT in our DFT code, at 0 K, with no vibrations or spin–orbit coupling. Every run has a cutoff of 330 eV (the middle of its fade, and below the program's default for many elements) and Gaussian smearing of 0.01 eV. r²SCAN relaxed the structures, at its own lattice. The values in HSE06 and a dielectric-dependent r²SCAN hybrid (10.3% exact exchange, which is 1/ε∞ in r²SCAN) are single points on those. Each supercell's energy follows our DFT code's search for lower electronic states, magnetic ones included. The reference is a perfect supercell of 576 atoms with the same length along the line. Forces are under 0.02 eV/Å, at the k-point (¼, ¼, ¼). Charged cells have Kumagai and Oba's correction, with r²SCAN's static permittivity (a mean of 12.7), and the two cells are aligned by the potential at the atoms farthest from the cores. A charge counts only where our own test finds its carriers bound to the defect, and not spread through the cell or along a core. A carrier that only a hybrid's own relaxation would trap is missed.", "search": "At the core the learned potential PET-MAD made 64 relaxations, from unlike sites and from random leaps. At each charge of the main search another learned potential relaxed 44 starts. DFT relaxed 15 structures: the lowest of those and some sites picked for their strain or bonding, and at other charges its own lowest and some with a bond opened. The perfect crystal was searched likewise, with 5 in DFT.", "known_errors": "This kind of calculation missed its small check against measurements. In Si, r²SCAN binds neutral O 44% and neutral B 90% more strongly than measured, and neutral Au 53% more weakly, though measurements average over sites. A weaker check of sites, mostly against images of nitride alloys, passed with 9 of 10: in eight cases in GaN, AlN and diamond (four from one experiment) r²SCAN puts the solute on the observed side of the core, as its size alone would, and in GaN it picks the dislocation that gathers more Al, but not the one that gathers more Mg. Binding energies in other hosts, and the charge levels, are unchecked. In 15 repeats, a cell with 1.8 times the atoms changed r²SCAN's binding by 0.025 eV (3%) on average, and by up to 0.08 eV (20%) for a charged dopant in GaAs. In 5, a longer line changed it by 0.016 eV (1%) on average. In 29 random cases, two searches from different seeds, one twice as wide and neither with exchanges of atoms, gave main values within 0.05 eV in 25. For a vacancy and an interstitial in SiC they differed by 0.6 and 0.7 eV (19 and 66%). In 6 cases the energy at some charge differed by over 0.1 eV, so the other charges and the levels are less sure. On 67 bindings in 14 semiconductors, r²SCAN in VASP differed by 0.024 eV (2%) on average, and at most by 0.18 eV (43%), for Cu in InP. That leaves out five in which VASP ended in another spin state, and those in which it gave no value. In 58 tests of r²SCAN, PBEsol and RPBE on small cells, these settings gave forces within 0.5% of those at 600 eV with the default cores.", "doubts": ["A charged defect's binding here includes the electrostatic potential of a charged line, which depends on the distance to the other core, and in a real crystal on its screening."], "charge": {"at_the_core": 1, "in_the_perfect_crystal": 1}, "binding_energy_eV": {"r²SCAN": 0.67, "HSE06": 0.72, "dielectric-dependent r²SCAN hybrid": 0.71}, "agreement": "All find attraction. They span 0.05 eV, or 7% of their mean size.", "by_charge": {"+2": {"r²SCAN at the core": "4 P at 2.27–2.30 Å, 1.0 μB, but not stable while the clean core is neutral, so the core itself may hold these carriers", "r²SCAN in the perfect crystal": "not calculated"}, "+1": {"r²SCAN at the core": "4 P at 2.27–2.31 Å, 0.0 μB", "r²SCAN in the perfect crystal": "4 P at 2.31 Å, 0.0 μB", "binding_eV": {"r²SCAN": 0.67, "HSE06": 0.72}}, "0": {"r²SCAN at the core": "leaves electrons in a band", "r²SCAN in the perfect crystal": "leaves electrons in a band"}, "−1": {"r²SCAN at the core": "leaves electrons in a band", "r²SCAN in the perfect crystal": "3 P at 2.32–2.33 Å, 0.0 μB, and metastable, as freeing carriers to a band gains 1.62 eV"}}, "charge_levels": {"about": "Transitions between the charges that count, in eV above the perfect crystal's valence edge, so with no shallow, hydrogen-like ones. HSE06 has only the charges that r²SCAN makes stable in or near its gap, at the core or in the crystal. The core's are given only within the window in which the clean core stays neutral, as judged by the clean array's bands and by opening a bond to trap two carriers.", "r²SCAN": {"crystal's_gap": 1.03, "in_the_perfect_crystal": "none found", "window": [0.54, 1.03], "at_the_core": "none found", "binding_eV_with_the_Fermi_level_at_the_window's_ends": [0.67, 0.67]}, "HSE06": {"crystal's_gap": 1.36, "in_the_perfect_crystal": "none found", "window": [0.82, 1.35], "at_the_core": "none found", "binding_eV_with_the_Fermi_level_at_the_window's_ends": [0.72, 0.72]}}, "by_place": {"about": "r²SCAN's binding at each unlike place that it relaxed, with the charge +1 there and in the perfect crystal.", "columns": ["x from the core's middle (Å)", "y", "the clean site's volume (% over the crystal's)", "nearest atoms", "binding (eV)"], "rows": [[2.1, 4.3, -4.1, "4 P at 2.27–2.31 Å", 0.67], [-1.4, 4.3, -3.7, "4 P at 2.27–2.30 Å", 0.67], [-0.9, 1.1, 4.5, "3 P + 1 In at 2.29–2.70 Å", 0.64], [2.9, 1.1, 8.8, "3 P + 1 In at 2.28–2.74 Å", 0.64], [-1.5, 4.4, -4.2, "4 P at 2.28–2.31 Å", 0.64], [-3.5, 1.0, 7.6, "3 P + 1 In at 2.29–2.73 Å", 0.61], [9.4, -9.4, 0.0, "4 P at 2.31 Å", 0.01, "between the dislocations"]]}, "structures_in_r²SCAN": {"about": "Of the main states. Atoms are given in Å from the guest, with z along the line, and at the core y normal to {111}. The crystal's nearest neighbours are 2.56 Å apart. A Löwdin charge depends on its basis, and suits only a comparison of the two places.", "clean_core": {"period_ang": 8.35, "in_8.35_ang_of_line": {"rings_of_3_4_5_or_7_atoms": {"5": 4, "7": 8}, "atoms_without_their_four_usual_neighbours": {"In bonded to 1 In and 3 P": 4}}, "shortest_and_longest_bonds_ang": {"In–P": [2.5, 2.69], "In–In": [2.79, 2.79]}, "least_and_greatest_bond_angle_deg": [94, 139]}, "at_the_core": {"ang_from_the_core's_middle": 4.8, "side": "the extra half-plane's (compressed)", "clean_site's_Voronoi_volume_percent_over_the_crystal's": -4.1, "clean_site's_neighbours": {"P": 4}, "electron's_potential_energy_at_the_clean_site_over_the_far_atoms'_eV": 0.4, "nearest_atoms": "4 P at 2.27–2.31 Å", "ang_off_its_site": 0.02, "host_atoms_that_moved_over_0.3_bonds": 0, "Lowdin_charge_e": 0.49, "moment_added_to_the_cell_muB": 0.0, "charge_correction_eV": 0.06, "atoms": ["Si 0.00 0.00 0.00", "P -2.13 -0.79 -0.03", "P 1.09 -0.74 -1.86", "P 0.04 2.29 0.04", "P 1.01 -0.87 1.88", "In -1.73 -3.33 -0.58", "In 0.75 -3.34 -1.82", "In -1.15 3.24 -2.06", "In -3.47 0.01 2.07", "In 3.47 -0.09 2.07", "In -3.46 -0.03 -2.12", "In 3.54 -0.02 -1.99", "In 2.43 3.26 0.05", "In -1.15 3.28 2.12", "In 0.00 -0.07 -4.13", "In -0.01 -0.07 4.14", "In 0.87 -3.51 2.09"]}, "in_the_perfect_crystal": {"nearest_atoms": "4 P at 2.31 Å", "ang_off_its_site": 0.0, "host_atoms_that_moved_over_0.3_bonds": 0, "Lowdin_charge_e": 0.48, "moment_added_to_the_cell_muB": 0.0, "charge_correction_eV": 0.06, "atoms": ["Si 0.00 0.00 0.00", "P -2.17 -0.77 0.00", "P 0.00 2.31 0.00", "P 1.09 -0.77 -1.89", "P 1.09 -0.77 1.89", "In -1.20 3.35 2.09", "In -3.56 0.02 -2.09", "In 1.18 -3.39 -2.04", "In -1.20 3.35 -2.09", "In -3.56 0.02 2.09", "In 3.58 0.02 2.04", "In 1.18 -3.39 2.04", "In 3.58 0.02 -2.04", "In 2.41 3.35 0.00", "In -2.35 -3.39 0.00", "In -0.03 0.02 -4.14", "In -0.03 0.02 4.14"]}}, "run_times": ["r²SCAN relaxation of the host alone in the dipole's cell, with a search for lower electronic states, in our DFT code (576 atoms): 53 s on one H100.", "a search of a defect's sites and shapes, with the learned potential PET-MAD, 2 runs (576 atoms): 170 to 198 s each on 16 vCPUs (Intel Xeon).", "r²SCAN relaxation of the defect in the dipole's cell, with a search for lower electronic states, in our DFT code, 15 runs (576 atoms): 47 to 200 s each on one H100.", "relaxations with a learned potential, and not DFT, 7 runs (576 atoms): 4 to 8 s each on one shared H100.", "HSE06 single point of the defect in the dipole's cell, with a search for lower electronic states, in our DFT code, 2 runs (576 atoms): 111 to 118 s each on one H100.", "HSE06 single point of the host alone in the dipole's cell, with a search for lower electronic states, in our DFT code (576 atoms): 114 s on one H100.", "r²SCAN relaxation of carriers that the clean core traps, in the dipole's cell, with a search for lower electronic states, in our DFT code (576 atoms): 54 s on one H100.", "HSE06 single point of carriers that the clean core traps, in the dipole's cell, with a search for lower electronic states, in our DFT code (576 atoms): 113 s on one H200.", "r²SCAN relaxation of carriers that the clean core traps, in the dipole's cell, with a search for lower electronic states, in our DFT code (576 atoms): 85 s on one H200.", "dielectric-dependent r²SCAN hybrid single point of the defect in the dipole's cell, with a search for lower electronic states, in our DFT code (576 atoms): 149 s on one H100.", "dielectric-dependent r²SCAN hybrid single point of the host alone in the dipole's cell, with a search for lower electronic states, in our DFT code (576 atoms): 139 s on one H200.", "r²SCAN relaxation of the host alone in the perfect supercell, with a search for lower electronic states, in our DFT code (576 atoms): 46 s on one H100.", "r²SCAN relaxation of the defect in the perfect supercell, with a search for lower electronic states, in our DFT code, 5 runs (576 atoms): 48 to 101 s each on one H100.", "HSE06 single point of the defect in the perfect supercell, with a search for lower electronic states, in our DFT code (576 atoms): 114 s on one H100.", "HSE06 single point of the host alone in the perfect supercell, with a search for lower electronic states, in our DFT code (576 atoms): 111 s on one H200.", "dielectric-dependent r²SCAN hybrid single point of the defect in the perfect supercell, with a search for lower electronic states, in our DFT code (576 atoms): 156 s on one H100.", "dielectric-dependent r²SCAN hybrid single point of the host alone in the perfect supercell, with a search for lower electronic states, in our DFT code (576 atoms): 148 s on one H200."]}